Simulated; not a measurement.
{"formula": "La2CoRuSi2", "space_group": "P-4m2", "property": "Bader charges", "method": {"name": "r²SCAN, with Bader's analysis of the density", "program": "our DFT code", "known_error": "In our tests on over 100 crystals, our DFT code's and VASP's mean charges of an element differed by 0.01 e in the median, and by about 0.3 e at most, in perchlorates, where our DFT code's match a calculation with all the electrons."}, "notes": ["A Bader charge is not an oxidation state: in a salt it's usually smaller, and in an alloy it also counts how the atoms share the space.", "Our own script averages the atoms' charges, and gives any maximum of the density on a bond between two like atoms of a non-metal or metalloid to those atoms.", "Electrons between the atoms, as in an electride, count as an atom's unless the density has a maximum there.", "The remaining notes are on the crystal's structure and ground state.", "r²SCAN puts the magnetic metals Cr, Fe and Co too low in energy beside many of their compounds, so one that has been made can seem unstable, most of all where that element is among its competing phases."], "structure": {"cell": {"a": 4.1, "c": 7.403}, "sites": [["La", "2g", 0, 0.5, 0.3112], ["Co", "1a", 0, 0, 0], ["Ru", "1b", 0.5, 0.5, 0], ["Si", "2g", 0, 0.5, 0.8385]], "relaxed_in": "r²SCAN", "starting_structure": "a calculated one from the Open Quantum Materials Database"}, "values": {"mean_charges_e": {"La": 1.21, "Co": -0.45, "Ru": -1.19, "Si": -0.39}, "mean_basin_volumes_Å3": {"La": 26.0, "Co": 13.6, "Ru": 18.8, "Si": 20.0}}, "ground_state": {"method": "r²SCAN", "program": "our DFT code", "energy_above_hull_meV_per_atom": 8, "magnetic_order": "none"}, "run_times": {"this_property": ["Our DFT code, r²SCAN single point with Bader charges (6 atoms, 720 k-points): 37 s on 4 vCPUs (AMD EPYC)."]}}